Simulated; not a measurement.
{"formula": "CaGeF6", "space_group": "R-3", "property": "electric field gradients and quadrupole couplings", "method": {"name": "r²SCAN", "program": "dft", "known_error": "In our tests on 74 crystals, 83 quadrupole couplings of various elements lay typically 10% from the measured ones, and within 25% four times in five, though small ones can be far off."}, "notes": ["The gradients are for atoms at rest. Vzz is the tensor's principal value of largest size. A coupling is the size of eQVzz/h, for the isotope's tabulated quadrupole moment Q (Stone, IAEA, INDC(NDS)-0833, 2021).", "The remaining notes are on the crystal's structure and ground state.", "The gap of a halide in r²SCAN is typically 25 to 35% too narrow, by our tests."], "values": {"sites": {"Ca": {"Vzz_1e21_V_per_m2": -0.47, "asymmetry": 0.0, "Vzz_axis": "along c", "isotope": "43Ca", "quadrupole_coupling_size_MHz": 0.463, "highest_NQR_line_MHz": 0.099}, "Ge": {"Vzz_1e21_V_per_m2": -0.31, "asymmetry": 0.0, "isotope": "73Ge", "quadrupole_coupling_size_MHz": 1.45, "highest_NQR_line_MHz": 0.242}, "F": {"Vzz_1e21_V_per_m2": 14.1, "asymmetry": 0.07}}}, "structure": {"cell": {"a": 5.293, "c": 14.172}, "sites": [["Ca", "3a", 0, 0, 0], ["Ge", "3b", 0, 0, 0.5], ["F", "18f", 0.0433, 0.4044, 0.2402]], "relaxed_in": "r²SCAN", "starting_structure": "a calculated one, made by putting other elements into a structure from the Materials Project or the Crystallography Open Database and relaxing it with the learned potential PET-OMat"}, "ground_state": {"method": "r²SCAN", "program": "dft", "energy_above_hull_meV_per_atom": 0, "magnetic_order": "none"}, "run_times": {"this_property": ["r²SCAN single point with electric field gradients (8 atoms, 7×7×7 k-mesh): 6 s on 4 vCPUs (AMD EPYC)."]}}